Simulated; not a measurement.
{"formula": "NH4Mg(HSO4)(SO4)·2H2O", "space_group": "P-1", "property": "Bader charges", "method": {"name": "r²SCAN+rVV10, with Bader's analysis of the density", "program": "our DFT code", "known_error": "In our tests on over 100 crystals, our DFT code's and VASP's mean charges of an element differed by 0.01 e in the median, and by about 0.3 e at most, in perchlorates, where our DFT code's match a calculation with all the electrons."}, "notes": ["Sites are numbered by element in the order of the structure's list, and are given only where an element's atoms differ by 0.05 e or more.", "A Bader charge is not an oxidation state: in a salt it's usually smaller, and in an alloy it also counts how the atoms share the space.", "Our own script averages the atoms' charges, and gives any maximum of the density on a bond between two like atoms of a non-metal or metalloid to those atoms.", "The remaining notes are on the crystal's structure and ground state.", "The gap in r²SCAN+rVV10 is typically 20 to 30% too narrow, by our tests."], "structure": {"cell": {"a": 7.002, "b": 7.661, "c": 8.239, "alpha": 85.36, "beta": 73.81, "gamma": 76.95}, "sites": [["N", "2i", 0.2429, 0.261, 0.4937], ["H", "2i", 0.117, 0.0424, 0.8308], ["H", "2i", 0.1195, 0.3005, 0.4449], ["H", "2i", 0.1978, 0.5814, 0.1188], ["H", "2i", 0.2149, 0.3172, 0.6099], ["H", "2i", 0.2612, 0.7847, 0.488], ["H", "2i", 0.2718, 0.1246, 0.5063], ["H", "2i", 0.3224, 0.9212, 0.8488], ["H", "2i", 0.3687, 0.2972, 0.412], ["H", "2i", 0.3908, 0.4578, 0.1584], ["Mg", "2i", 0.253, 0.2527, 0.992], ["S", "2i", 0.2006, 0.618, 0.7648], ["S", "2i", 0.2899, 0.8999, 0.2357], ["O", "2i", 0.0527, 0.7215, 0.9071], ["O", "2i", 0.0857, 0.8699, 0.2645], ["O", "2i", 0.1422, 0.6678, 0.6041], ["O", "2i", 0.2024, 0.4242, 0.797], ["O", "2i", 0.2474, 0.0443, 0.8511], ["O", "2i", 0.261, 0.4578, 0.1361], ["O", "2i", 0.3118, 0.0837, 0.1879], ["O", "2i", 0.3437, 0.8705, 0.4094], ["O", "2i", 0.4025, 0.6555, 0.7486], ["O", "2i", 0.4388, 0.7714, 0.1164]], "relaxed_in": "r²SCAN+rVV10", "starting_structure": "a calculated one from the Open Quantum Materials Database"}, "values": {"mean_charges_e": {"N": -1.16, "H": 0.58, "Mg": 1.79, "S": 4.08, "O": -1.4}, "charges_of_unlike_sites_e": {"H1": 0.65, "H2": 0.51, "H3": 0.63, "H4": 0.52, "H5": 0.67, "H6": 0.49, "H7": 0.63, "H8": 0.51, "H9": 0.64, "O1": -1.47, "O2": -1.42, "O3": -1.41, "O4": -1.47, "O5": -1.29, "O6": -1.28, "O7": -1.46, "O8": -1.35, "O9": -1.43, "O10": -1.46}, "mean_basin_volumes_Å3": {"N": 14.8, "H": 2.1, "Mg": 4.6, "S": 3.5, "O": 16.0}}, "ground_state": {"method": "r²SCAN+rVV10", "program": "our DFT code", "energy_above_hull_meV_per_atom": 0, "magnetic_order": "none"}, "run_times": {"this_property": ["Our DFT code, r²SCAN+rVV10 single point with Bader charges (46 atoms, 96 k-points): 42 s on 16 vCPUs (Intel Xeon)."]}}